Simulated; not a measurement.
{"formula": "InSb", "space_group": "F-43m", "property": "the elastic constants, and the bulk, shear and Young's moduli, in a hybrid", "method": {"name": "small strains in a hybrid, starting from the crystal as relaxed in HSEsol", "program": "dft", "run_in": "HSEsol", "as_run": ["The DFT code strained the relaxed crystal in HSEsol. Its stresses are corrected for a coarse k-mesh by runs of r²SCAN."], "in_general": "The crystal is strained slightly along each independent direction, in the hybrid that relaxed it and its own magnetic order. Each cell's atoms are relaxed on a coarse k-mesh, and r²SCAN's change of stress on a fine one corrects for that, except in a magnetic or correlated insulator, or where a strain nearly closes r²SCAN's gap. The moduli are Hill's means at 0 K. The DFT code relaxes the crystal and each strained cell's atoms, and gives the stresses. Our own scripts combine them and fit the constants."}, "notes": ["The DFT code strained the relaxed crystal in HSEsol. Its stresses are corrected for a coarse k-mesh by runs of r²SCAN."], "values": {"bulk_modulus_in_GPa": 49, "shear_modulus_in_GPa": 25, "Young's_modulus_in_GPa": 65}, "structure": {"cell": {"a": 6.475}, "sites": [["In", "4a", 0, 0, 0], ["Sb", "4c", 0.25, 0.25, 0.25]], "relaxed_in": "HSEsol", "starting_structure": "a measured one from the Crystallography Open Database"}, "notes_on_the_results": {"notes": ["Elastic constants in GPa (atoms relaxed under strains of about 1%): C₁₁ = 71.4, C₁₂ = 37.8, C₄₄ = 33.6.", "A polycrystal, by Hill's mean: bulk modulus 49.0 GPa, shear modulus 25.5 GPa, Young's modulus 65.1 GPa, Poisson's ratio 0.28.", "Held at the hybrid's lattice and not its own, and with its atoms relaxed, r²SCAN gives a bulk modulus of 52.0 GPa and a shear modulus of 23.0 GPa."]}, "run_times": {"this_calculation": ["r²SCAN relaxation in a fixed cell for the elastic constants (2 atoms, 18×18×18 k-mesh, 1 step): 11 s on 4 vCPUs (AMD EPYC).", "r²SCAN relaxation in a fixed cell for the elastic constants, 2 runs (2 atoms, 18×18×18 k-mesh, 3 steps): 44 to 48 s each on 16 vCPUs (Intel Xeon).", "HSEsol relaxation in a fixed cell for the elastic constants, 2 runs (2 atoms, 5×5×5 k-mesh, 3 steps): 25 to 26 s each on 16 vCPUs.", "r²SCAN single point for the elastic constants, 4 runs (2 atoms): from 2 s (5×5×5 k-mesh) to 22 s (18×18×18 k-mesh) on 4 vCPUs (AMD EPYC), summing to 47 s.", "Together these used 42 vCPU-minutes."]}}